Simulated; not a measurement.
{"formula": "La2Ni2Ag3", "space_group": "C2/m", "property": "electric field gradients and quadrupole couplings", "method": {"name": "r²SCAN", "program": "our DFT code", "known_error": "In our tests on 74 crystals, 83 quadrupole couplings of various elements lay typically 10% from the measured ones, and within 25% four times in five, though small ones can be far off."}, "notes": ["The gradients are for atoms at rest. Vzz is the tensor's principal value of largest size. A coupling is the size of eQVzz/h, for the isotope's tabulated quadrupole moment Q (Stone, IAEA, INDC(NDS)-0833, 2021). A site's number counts its element's sites in the structure's order.", "The gradient at Ni is less sure than the known error says. In our repeats of gradients over 0.3 × 10²¹ V/m² that passed our other checks, our DFT code's and VASP's sizes differed by over a quarter at 17 of 48 sites of Ni and 12 of 44 of Ir, against 4% of all others."], "caution": "Some of these results are doubtful; see the notes after them.", "structure": {"cell": {"a": 9.836, "b": 4.194, "c": 6.964, "beta": 98.46}, "sites": [["La", "4i", 0.3761, 0, 0.6627], ["Ni", "4i", 0.0798, 0, 0.6475], ["Ag", "2a", 0, 0, 0], ["Ag", "4i", 0.3137, 0, 0.1257]], "relaxed_in": "r²SCAN", "starting_structure": "a calculated one from the Alexandria database"}, "values": {"sites": {"La": {"Vzz_1e21_V_per_m2": 4.49, "asymmetry": 0.31, "Vzz_axis": "at 47° to its shortest bond (to Ni)", "isotope": "139La", "quadrupole_coupling_size_MHz": 22.3, "highest_NQR_line_MHz": 4.74}, "Ni": {"Vzz_1e21_V_per_m2": 6.1, "asymmetry": 0.4, "isotope": "61Ni", "quadrupole_coupling_size_MHz": 23.9, "highest_NQR_line_MHz": 12.3}, "Ag1": {"Vzz_1e21_V_per_m2": -11.9, "asymmetry": 0.2}, "Ag2": {"Vzz_1e21_V_per_m2": 7.22, "asymmetry": 0.35}}}, "ground_state": {"method": "r²SCAN", "program": "our DFT code", "energy_above_hull_meV_per_atom": 48, "magnetic_order": "none"}, "notes_on_the_results": {"notes": ["At Ni, Ag1 and Ag2, a coarser mesh of k-points may change the gradient by up to a quarter, or by 0.04 × 10²¹ V/m² where it is small."]}, "run_times": {"this_property": ["Our DFT code, r²SCAN single point with electric field gradients, 2 runs (7 atoms): 22 s (1,470 k-points) and 49 s (2,904 k-points) on 16 vCPUs (AMD EPYC)."]}}